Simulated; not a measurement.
{"formula": "Rb2USnS4", "space_group": "P2/m", "property": "relaxed structure and formation energy", "method": {"name": "r²SCAN+rVV10", "program": "dft", "known_error": "On compounds of Pa to Cm in our tests, with or without rVV10, it missed over 50 measured formation enthalpies by 0.07 to 0.08 eV per atom and 147 volumes by 2.2% on average. Its competing phases and elements may have used any of our builds. Put on one zero, their energies agreed within 0.13 meV per atom in nine of ten, but about one magnetic run in fifty ended in another state."}, "notes": ["A learned potential took the relaxation's first steps, and DFT finished it. No distortion of lower symmetry was looked for, except any that an order of spins or orbitals brings, so the crystal may be unstable against one.", "The values with spin–orbit coupling rest on a further run, with no atom moved and the spins started along c. All the others leave it out. With Pa to Cm we haven't tested the coupling's effect on the formation energy against measurement, and it can differ much between functionals and between programs.", "The hull is built from a list of measured and predicted phases of these elements, in the same method. Most of those were relaxed by a learned potential and then loosely by DFT, which in a few left the potential's cell as it was.", "In our tests the cohesive energies of Th to Cm missed by up to 1 eV per atom.", "A label such as Rb1 counts that element's sites, in the structure's order.", "The formation energy is relative to bcc Rb, α-U, grey Sn and orthorhombic S₈.", "Our list of phases has no other structure of this formula, so none was compared.", "A partly filled 5f shell has several states in r²SCAN, and a calculation can end in one that is up to 0.1 eV per atom above the lowest, with another gap and another ranking of the magnetic orders.", "The moments on uranium are the spins alone, without the orbital moment, which opposes the spin and is usually as large or larger. The real moments on uranium, and their order, may be quite different, or they may vanish.", "Uranium has no stable isotope, so this crystal is radioactive.", "Its gap is called direct or indirect in the zone of the magnetic cell, which is twice as large as the crystal's primitive cell and folds its bands. r²SCAN puts the filled 5f levels of uranium too high and the empty ones too low, so the real gap may be much wider than r²SCAN's.", "r²SCAN+rVV10 can choose the wrong magnetic order, or give one to a crystal that really has none."], "values": {"formation_energy_eV_per_atom": -1.406, "energy_above_hull_meV_per_atom": 3, "cohesive_energy_eV_per_atom": 4.34, "band_gap_eV": 0.72, "gap_is_direct": false, "least_direct_gap_eV": 0.94, "density_g_per_cm3": 4.8, "volume_Å3_per_atom": 28.34, "magnetic_order": "antiferromagnetic", "kind_of_order_is_decided_in_this_method": true, "net_moment_μB_per_formula_unit": 0.0, "formation_energy_with_spin_orbit_eV_per_atom": -1.399, "band_gap_with_spin_orbit_eV": 0.67, "dimensions_of_bonding": 3, "is_polar": false, "nearest_neighbours_Å": {"U–S": 2.67, "Sn–S": 2.89, "Rb–S": 3.25}, "neighbours": {"Rb1": "6 S (2 at 3.25 and 4 at 3.27 Å) [RbS₆ octahedron, angles 75 to 105°]", "Rb2": "6 S (4 at 3.37 and 2 at 3.43 Å) [RbS₆ octahedron, angles 76 to 104°]", "U": "6 S (2 at 2.67 and 4 at 2.78 Å) [US₆ octahedron, angles 83 to 97°]", "Sn": "6 S (2 at 2.89 and 4 at 2.90 Å) [SnS₆ octahedron, angles 80 to 100°]", "S1": "2 U at 2.78 Å, 1 Sn at 2.89 Å and 3 Rb (1 at 3.25 and 2 at 3.37 Å)", "S2": "1 U at 2.67 Å, 2 Sn at 2.90 Å and 3 Rb (2 at 3.27 and 1 at 3.43 Å)"}, "lowest_mixture_of_other_formulas": [{"formula": "Rb2US3", "space_group": "C2/m", "share_of_atoms": 0.75, "formation_energy_eV_per_atom": -1.705, "structure_is_by_analogy": true}, {"formula": "SnS", "space_group": "Pnma", "share_of_atoms": 0.25, "formation_energy_eV_per_atom": -0.522, "structure_is_from": "the Materials Project"}], "energy_above_that_mixture_meV_per_atom": 3}, "structure": {"cell": {"a": 7.293, "b": 4.161, "c": 7.824, "beta": 107.29}, "sites": [["Rb", "1a", 0, 0, 0], ["Rb", "1e", 0.5, 0.5, 0], ["U", "1f", 0, 0.5, 0.5], ["Sn", "1g", 0.5, 0, 0.5], ["S", "2m", 0.2177, 0, 0.6934], ["S", "2n", 0.2453, 0.5, 0.3052]], "relaxed_in": "r²SCAN+rVV10", "before_relaxation": {"source": "a calculated one from the Alexandria database", "space_group": "P2/m", "cell": {"a": 7.371, "b": 4.172, "c": 7.918, "beta": 107.19}, "sites": [["Rb", "1a", 0, 0, 0], ["Rb", "1e", 0.5, 0.5, 0], ["U", "1f", 0, 0.5, 0.5], ["Sn", "1g", 0.5, 0, 0.5], ["S", "2m", 0.2136, 0, 0.69], ["S", "2n", 0.2439, 0.5, 0.3073]]}}, "notes_on_the_results": {"notes": ["Through its 6 S, U shares edges with 2 U and 4 Sn. Through its 6 S, Sn shares edges with 4 U and 2 Sn. That count leaves out Rb."]}, "run_times": {"relaxation_and_ground_state": ["The learned potential PET-OMat, first guess at the structure, which DFT may not use (8 atoms): 9 s on 4 vCPUs (AMD EPYC).", "r²SCAN+rVV10 single point, 5 runs (8 atoms): from 19 s (48 k-points, spin-polarised) to 43 s (96 k-points, spin-polarised, light settings) on 4 vCPUs (Intel Xeon), summing to 2.6 min.", "r²SCAN+rVV10 single point, 9 runs (spin-polarised): from 12 s (16 atoms, 48 k-points, light settings) to 30 s (32 atoms, 24 k-points, light settings) on 16 vCPUs (Intel Xeon), summing to 2.9 min.", "r²SCAN+rVV10 relaxation, 4 runs (spin-polarised): from 79 s (8 atoms, 168 k-points, 2 steps) to 1.9 min (8 atoms, 80 k-points, 7 steps) on 16 vCPUs (Intel Xeon), summing to 6.4 min.", "r²SCAN+rVV10 single point with band energies, 3 runs (16 atoms, spin-polarised): from 24 s (30 k-points, bands at 11 k-points) to 85 s (100 k-points, bands at 113 k-points) on 16 vCPUs (Intel Xeon), summing to 2.4 min.", "r²SCAN+rVV10+SOC single point with band energies (16 atoms, 30 k-points, bands at 11 k-points): 52 s on 16 vCPUs (Intel Xeon).", "Together these used 3.5 vCPU-hours."]}}